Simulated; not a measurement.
{"formula": "BOS", "space_group": "P1", "property": "band gap", "method": {"name": "HSE06, without phonons or spin–orbit coupling, but for the values that name the coupling", "program": "dft", "known_error": "In our tests on 150 semiconductors to which it gave 1 to 4 eV, HSE06 missed the measured gap by 0.3 eV on average, and was up to about 1 eV too narrow in ionic ones."}, "notes": ["HSE06's band edges were sought on its k-mesh, at points where the ground state's bands lie at or near their edges, and where its own levels pointed to a narrower gap. So a place that symmetry doesn't fix is usually taken from those bands, and is only rough.", "Coordinates of k are in the reciprocal axes of the conventional cell."], "values": {"band_gap_eV": 2.13, "gap_type": "indirect", "valence_top_at": "zone-boundary point k = (0, 0.5, 0)", "conduction_bottom_at": "zone-boundary point k = (0.5, 0, 0)", "least_direct_gap_eV": 3.32, "least_direct_gap_at": "near k = (0.52, −0.26, 0.07)", "band_gap_with_spin_orbit_eV": 2.13}, "structure": {"cell": {"a": 4.813, "b": 4.679, "c": 4.582, "alpha": 97.97, "beta": 90.91, "gamma": 119.95}, "sites": [["B", "1a", 0, 0, 0], ["B", "1a", 0.4852, 0.9869, 0.0097], ["O", "1a", 0.3046, 0.1169, 0.1315], ["O", "1a", 0.7969, 0.1023, 0.1164], ["S", "1a", 0.2837, 0.6458, 0.6926], ["S", "1a", 0.8724, 0.684, 0.6637]], "relaxed_in": "r²SCAN+rVV10", "starting_structure": "a calculated one from the Alexandria database"}, "ground_state": {"method": "r²SCAN+rVV10", "program": "dft", "energy_above_hull_meV_per_atom": 87, "band_gap_eV": 1.33, "magnetic_order": "none"}, "notes_on_the_results": {"notes": ["Spin–orbit coupling doesn't change the gap in r²SCAN on this structure, and so is taken not to change HSE06's."]}, "run_times": {"this_property": ["HSE06 single point with band energies (6 atoms, 180 k-points, bands at 8 k-points): 16 s on 16 vCPUs (AMD EPYC).", "r²SCAN single point, 2 runs (6 atoms): 8 s (5×5×5 k-mesh) and 19 s (448 k-points) on 4 vCPUs (AMD EPYC).", "r²SCAN single point with band energies, 4 runs (6 atoms, 5×5×5 k-mesh): from 7 s (bands at 15 k-points) to 18 s (bands at 364 k-points) on 4 vCPUs (AMD EPYC), summing to 47 s.", "r²SCAN+SOC single point with band energies (6 atoms, 5×5×5 k-mesh, with a search for the band edges over many further k-points): 12 s on 16 vCPUs (AMD EPYC).", "Together these used 12 vCPU-minutes.", "Of these, the runs added for a study of the band edges with spin–orbit coupling (methods run: r²SCAN, r²SCAN+SOC) used 8.1 vCPU-minutes.", "A calculation may also rest on runs that weren't added for it."]}}